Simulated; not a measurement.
{"formula": "KAu2PuBr8", "space_group": "P-1", "property": "electric field gradients and quadrupole couplings", "method": {"name": "r²SCAN+rVV10", "program": "dft", "known_error": "These runs use the DFT code's usual PAW data, as the ground state did."}, "notes": ["The gradients are for atoms at rest. Vzz is the tensor's principal value of largest size. A coupling is the size of eQVzz/h, for the isotope's tabulated quadrupole moment Q (Stone, IAEA, INDC(NDS)-0833, 2021). A site's number counts its element's sites in the structure's order.", "Spin–orbit coupling is left out, which can move the gradients at and beside Au and Pu. In our tests it moved some heavy elements' by next to nothing, and Bi's in Bi₂Se₃ by over half.", "The gradients are those of the magnetic state, whose order, uneven filling of the orbitals or slight distortion can give a site a gradient or an asymmetry that the structure's symmetry forbids. Where it makes a site's atoms differ, the largest is given. An NQR line leaves out the hyperfine field of that order, which would split it.", "The remaining notes are on the crystal's structure and ground state.", "A partly filled 5f shell has several states in r²SCAN, and a calculation can end in one that is up to 0.1 eV per atom above the lowest, with another gap and another ranking of the magnetic orders.", "r²SCAN puts the filled 5f levels of plutonium too high and the empty ones too low, so the real gap may be much wider than r²SCAN's, as it was by 1.5 to 2 eV in our tests of three dioxides.", "r²SCAN+rVV10 can choose the wrong magnetic order, or give one to a crystal that really has none."], "caution": "Some of these results are doubtful; see the notes after them.", "structure": {"cell": {"a": 7.244, "b": 6.958, "c": 8.925, "alpha": 93.82, "beta": 103.94, "gamma": 114.65}, "sites": [["K", "1a", 0, 0, 0], ["Au", "2i", 0.4738, 0.4536, 0.7919], ["Pu", "1b", 0, 0, 0.5], ["Br", "2i", 0.2405, 0.4542, 0.5415], ["Br", "2i", 0.235, 0.5136, 0.9883], ["Br", "2i", 0.2498, 0.949, 0.7642], ["Br", "2i", 0.2541, 0.9596, 0.3335]], "relaxed_in": "r²SCAN+rVV10", "starting_structure": "a calculated one from the Alexandria database"}, "values": {"sites": {"K": {"Vzz_1e21_V_per_m2": -1.44, "asymmetry": 0.64, "isotope": "39K", "quadrupole_coupling_size_MHz": 2.1, "highest_NQR_line_MHz": 1.12}, "Au": {"Vzz_1e21_V_per_m2": -24.2, "asymmetry": 0.27, "Vzz_axis": "towards a neighbouring Br", "isotope": "197Au", "quadrupole_coupling_size_MHz": 321, "highest_NQR_line_MHz": 162}, "Pu": {"Vzz_1e21_V_per_m2": null}, "Br1": {"Vzz_1e21_V_per_m2": 31.9, "asymmetry": 0.74, "isotope": "79Br", "quadrupole_coupling_size_MHz": 238, "highest_NQR_line_MHz": 129}, "Br2": {"Vzz_1e21_V_per_m2": -36.3, "asymmetry": 0.78, "isotope": "79Br", "quadrupole_coupling_size_MHz": 271, "highest_NQR_line_MHz": 148}, "Br3": {"Vzz_1e21_V_per_m2": -9.81, "asymmetry": 0.7, "isotope": "79Br", "quadrupole_coupling_size_MHz": 73.3, "highest_NQR_line_MHz": 39.5}, "Br4": {"Vzz_1e21_V_per_m2": 11.4, "asymmetry": 0.37, "isotope": "79Br", "quadrupole_coupling_size_MHz": 84.8, "highest_NQR_line_MHz": 43.4}}}, "ground_state": {"method": "r²SCAN+rVV10", "program": "dft", "energy_above_hull_meV_per_atom": 105, "magnetic_order": "antiferromagnetic"}, "notes_on_the_results": {"notes": ["In 10²¹ V/m², Vzz comes out as +29.3 (asymmetry 0.84) at Pu. That isn't given as a value, since the f shell may be partly filled, and this calculation can't be relied on for which of its orbitals are filled.", "By Löwdin's projections in the DFT code, Au's d orbitals hold 9.66 electrons, and dxy + dx²−y² − (dxz + dyz)/2 − dz² is +0.25, with z along the axis of Vzz. These counts move charge from anions to cations, so they compare only between sites with like neighbours, and to about 0.03 electron. A positive imbalance makes Vzz more positive, but uneven p orbitals, which aren't counted, often outweigh it.", "The gradient at Au is less sure than the known error says. Those of linear gold(I) were 11 to 38% too small, and those of square-planar gold(III) up to 1.9 mm/s off, most of all where the measured one is near zero.", "Where the asymmetry is near 1, Vzz's sign and axis say little.", "The remaining notes are on the crystal's structure and ground state.", "The ground state's moments on plutonium are the spins alone, without the orbital moments that spin–orbit coupling brings. The real moments on plutonium, and their order, may be quite different, or they may vanish."]}, "run_times": {"this_property": ["r²SCAN+rVV10 single point with electric field gradients (24 atoms, 140 k-points, spin-polarised): 2.2 min on 16 vCPUs (Intel Xeon).", "r²SCAN+rVV10 single point (24 atoms, 140 k-points, spin-polarised): 2.0 min on 16 vCPUs (AMD EPYC).", "Together these used 68 vCPU-minutes."]}}